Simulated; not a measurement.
{"formula": "KNiNpSe3", "space_group": "P2_1/m", "property": "orbital make-up of the electronic states", "method": {"name": "r²SCAN+rVV10, with Löwdin's projections of the states", "program": "our DFT code", "known_error": "In our tests on 61 crystals, our DFT code and VASP agreed within 0.05 eV on a centre and 1 point on a share nine times in ten, but another choice of orbitals often changes a share by 10 to 60% of itself, and typically moves a centre by 0.1 eV, or by 0.3 for an early metal's d and 0.7 for a metal's p."}, "notes": ["Our DFT code projects the states on free atoms' orbitals, made orthogonal by Löwdin's method, and our own script averages over energy, so counts and shares are approximate.", "A shell's centre is the mean energy of the middle 80% of its filled states, over all its element's atoms, and its marks are the means around their 10% and 90% points. Its count includes its share of the bonds, so a formally empty shell has one too.", "Energies are from the Fermi level, and states are counted down to −12 eV, or −17 for K 3p, Np 6d and Se 4p. A shell may have gaps between its marks, so its centre is a mean and needn't be a level. Weight in a distant band can pull a mark far out, and the centre too.", "In reality the 5f states of Np are much changed by spin–orbit coupling and by correlation, which are left out, so their figures are only a rough guide.", "Densities of states are of both spins, and are converged to about 5%, except beside narrow peaks and in dips. Those at the Fermi level are averaged over about 0.1 eV, so beside a steep edge they take in its tail.", "The empty d shell of K isn't projected on, though those of Ca, Sr and Ba are. So the other atoms' figures take in part of that weight, and can read up to about a fifth higher than they would beside one of those three.", "The rest of the states lies in shells that aren't named, such as most elements' outer s, or in no orbital, as between the atoms. Most metals' empty p shells aren't projected on, so their neighbours' counts and shares take in part of that weight.", "The d shell of Np is wide enough to take in part of the neighbours' states, so its weight in the filled states and at the Fermi level can be too high.", "These states are calculated without spin–orbit coupling, which would split Se 4p.", "The remaining notes are on the crystal's structure and ground state.", "A partly filled 5f shell has several states in r²SCAN, and a calculation can end in one that is up to 0.1 eV per atom above the lowest, with another gap and another ranking of the magnetic orders.", "The ground state's moments on neptunium are the spins alone, without the orbital moments that spin–orbit coupling brings. The real moments on neptunium, and their order, may be quite different, or they may vanish.", "r²SCAN puts the filled 5f levels of neptunium too high and the empty ones too low, which can close a gap.", "Without a U, r²SCAN+rVV10 can turn an insulating sulfide or selenide with moments into a metal, as r²SCAN did GaV₄S₈ in our tests, though most such metals had no gap in HSE06 either.", "r²SCAN+rVV10 can give a metal moments that are too large, or that the real one lacks, and can choose the wrong order."], "caution": "The crystal's structure or ground state is in some doubt; see the notes after the results.", "structure": {"cell": {"a": 9.065, "b": 4.076, "c": 9.271, "beta": 106.31}, "sites": [["K", "2e", 0.1909, 0.25, 0.2315], ["Ni", "2e", 0.0788, 0.25, 0.5855], ["Np", "2e", 0.6738, 0.25, 0.1604], ["Se", "2e", 0.1114, 0.25, 0.853], ["Se", "2e", 0.5501, 0.25, 0.8345], ["Se", "2e", 0.8076, 0.25, 0.4772]], "relaxed_in": "r²SCAN+rVV10", "starting_structure": "a calculated one from the Alexandria database"}, "values": {"filled_shells": {"K 3p": {"electrons_per_atom": 6.0, "centre_eV": -14.07, "lower_mark_eV": -14.2, "upper_mark_eV": -13.8}, "Ni 3d": {"electrons_per_atom": 8.7, "centre_eV": -2.17, "lower_mark_eV": -4.0, "upper_mark_eV": -0.7}, "Np 6d": {"electrons_per_atom": 2.2, "centre_eV": null, "lower_mark_eV": null, "upper_mark_eV": -1.5}, "Np 5f": {"electrons_per_atom": 4.1, "centre_eV": -0.76, "lower_mark_eV": -2.1, "upper_mark_eV": -0.3}, "Se 4p": {"electrons_per_atom": 4.6, "centre_eV": -2.87, "lower_mark_eV": -4.5, "upper_mark_eV": -1.2}}, "states_at_the_fermi_level_per_eV_per_atom": 0.26, "mean_states_per_eV_per_atom_in_ranges_from_the_fermi_level": {"−1.5 to 0 eV": 0.98, "−0.3 to 0 eV": 0.38, "0 to 0.3 eV": 0.25, "0 to 1.5 eV": 0.38}, "shares_at_the_fermi_level_percent": {"Np 5f": 44, "Ni 3d": 28, "Se 4p": 21, "Np 6d": 4, "the rest": 3}, "states_at_the_fermi_level_per_eV_per_atom_of_its_element": {"Ni 3d": 0.45, "Np 6d": 0.062, "Np 5f": 0.69, "Se 4p": 0.11}}, "ground_state": {"method": "r²SCAN+rVV10", "program": "our DFT code", "energy_above_hull_meV_per_atom": 43, "magnetic_order": "antiferromagnetic", "kind_of_order_is_decided_in_this_method": false}, "notes_on_the_results": {"notes": ["Part of Np 6d lies far down, among the s bands, which pull its lower mark down to −12.7 eV, and can pull its centre too, which comes out at −4.13 eV, so neither is given as a value.", "Within 1.5 eV of the Fermi level the density of states, per eV and atom and averaged over about 0.1 eV, is highest (1.87) at −0.65 eV. It stays above half of that from −1.28 to −0.38 eV. Within 1.5 eV of the Fermi level it is lowest (0.095) at +1.00 eV.", "The remaining notes are on the crystal's structure and ground state.", "The magnetic order is undecided, since the lowest states are too close to rank with confidence."]}, "run_times": {"this_property": ["Our DFT code, r²SCAN+rVV10 single point with density of states (24 atoms, 108 k-points, 480-point k-mesh for the density of states, spin-polarised): 13 min on 32 vCPUs (Intel Xeon)."]}}